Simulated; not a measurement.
{"formula": "NiMoO4", "space_group": "P2/c", "property": "refractive index and optical absorption", "method": {"name": "r²SCAN+U by independent particles, moved to HSE06's gap, without excitons, local fields, phonons or spin–orbit coupling", "program": "dft", "known_error": "We have no test on magnets, and in our tests on 54 other crystals with direct gaps over 1.2 eV, it missed the refractive index measured below the gap by 3% on average."}, "notes": ["In a magnet one shift for all transitions is crude, and those within an ion's own shell, which colour many such crystals, are missing.", "The onsets share the error of HSE06's gap. In our tests on 44 magnetic insulators of 3d metals, HSE06 missed the measured gap, mostly an edge of absorption, by 0.7 eV on average, and was usually too wide.", "The remaining notes are on the crystal's structure and ground state.", "In our tests on oxides of divalent Mn or Ni, the gap in r²SCAN with a U was mostly too narrow, by up to 1.8 eV.", "r²SCAN+U can choose the wrong magnetic order, or give one to a crystal that really has none."], "values": {"refractive_index_at_long_wavelengths": 2.47, "electronic_permittivity": 6.08, "refractive_index_at_589_nm": 2.61, "refractive_index_at_589_nm_by_polarisation": {"along b": 2.47, "at 27° from c": 2.66, "at 28° from a": 2.69}, "birefringence_at_long_wavelengths": 0.184, "birefringence_at_589_nm": 0.228, "abbe_number": 13, "onset_of_direct_absorption_at_1_per_μm_eV": 3.36, "onset_above_band_gap_eV": 0.08, "onset_of_direct_absorption_at_10_per_μm_eV": 3.58, "direct_absorption_at_589_nm_per_μm": 0, "efficiency_of_an_ideal_solar_cell_0.5_μm_thick_by_direct_absorption_percent": 1.9}, "structure": {"cell": {"a": 4.603, "b": 5.687, "c": 4.871, "beta": 90.78}, "sites": [["Ni", "2e", 0, 0.161, 0.25], ["Mo", "2f", 0.5, 0.6862, 0.25], ["O", "4g", 0.2425, 0.1219, 0.9055], ["O", "4g", 0.2798, 0.3922, 0.4341]], "relaxed_in": "r²SCAN+U (U = 2.4 eV on Ni and 2.7 eV on Mo)", "starting_structure": "a calculated one from the Materials Project"}, "ground_state": {"method": "r²SCAN+U", "program": "dft", "energy_above_hull_meV_per_atom": 0, "magnetic_order": "antiferromagnetic"}, "notes_on_the_results": {"notes": ["Every transition is moved up by 0.80 eV, which makes the least direct gap 3.35 eV, as in HSE06. The band gap in HSE06 is 3.28 eV, and without phonons nothing is absorbed between the two.", "The transition across r²SCAN+U's least direct gap is weak: its Kane energy 2|p|²/m is 0.36 eV, as a mean over polarisations. That is summed over the 2 transitions within about 0.03 eV of the lowest. The first transition at that point whose mean Kane energy is 1 eV or more lies 1.41 eV higher.", "Some polarisation reaches 1 per μm at 3.35 eV, and at 3.48 eV all of them do, a spread of 0.13 eV.", "Up to 10 eV, the mean ε₂, smoothed, has peaks of 9.3 at 4.7 eV and 5.2 at 9.6 eV."]}, "run_times": {"this_property": ["HSE06 single point with band energies (24 atoms, 30 k-points, bands at 6 k-points, spin-polarised): 4.0 min on 16 vCPUs (AMD EPYC).", "r²SCAN+U single point with independent-particle optics, 2 runs (24 atoms, 150 k-points, spin-polarised): 23 s (1 k-point for the optics, 75 empty bands) and 26 min (101 empty bands) on 16 vCPUs.", "Together these used 8.0 vCPU-hours."]}}